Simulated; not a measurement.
{"formula": "Ca5SeS4", "space_group": "C2/m", "property": "point defect", "of": {"defect": "S on Se's site"}, "method": {"name": "r²SCAN supercell at one k-point, searched from several starting structures in PBEsol, corrected for its size, and set against HSE06's band edges", "program": "VASP 6.6.1, with our DFT code for the band edges and the permittivity, and pydefect 0.10.1 for the correction"}, "notes": ["Charges from +2 to −2 were calculated, in a supercell of 50 atoms whose images lie 10.0 Å apart. There, at one mean-value k-point, away from Γ, VASP relaxed 17 defect structures with PBEsol, and then, with r²SCAN, the best at each charge that the defect held. A relaxation stops, often at its first step in the second functional, once it is predicted to gain under 4 meV more in the first or 8 meV in the second, and that gain is counted. One that runs out of steps may have up to 50 meV left. The size correction (after Kumagai and Oba) uses a static permittivity of 10.9 to 11.0 by axis.", "An electron that might trap itself beside it wasn't sought. Only the nearest neighbours are listed, so longer bonds may be left out. HSE06 often makes so wide a gap too narrow, by a few tenths of an eV or, in the widest, by over 2 eV, so levels may lie further from one edge or both than is given, and one just inside the true gap may be missed. The edges' error also passes into the formation energies of charged states, and of those with a shallow or localised carrier.", "The remaining notes are on the crystal's structure and ground state.", "The gap in r²SCAN is typically 20 to 30% too narrow, by our tests."], "caution": "Some of these results are doubtful; see the notes after them.", "structure": {"cell": {"a": 13.471, "b": 4.06, "c": 9.952, "beta": 119.5}, "sites": [["Ca", "2a", 0, 0, 0], ["Ca", "4i", 0.2022, 0, 0.805], ["Ca", "4i", 0.3968, 0, 0.6038], ["Se", "2c", 0, 0, 0.5], ["S", "4i", 0.2004, 0, 0.298], ["S", "4i", 0.4006, 0, 0.0993]], "relaxed_in": "r²SCAN", "starting_structure": "a calculated one from the Alexandria database"}, "values": {"host_band_gap_eV": 3.23, "stable_charges": [0], "transition_levels": [], "formation_energy_with_fermi_level_at_valence_band_top_eV": {"0": -0.05}, "formation_energy_with_fermi_level_in_mid_gap_eV": -0.05, "growth_for_these_energies": {"favours_the_defect": "most", "chemical_potentials_from_elements_at_0_K_eV": {"S": -0.27, "Se": 0.0}, "in_equilibrium_with": ["the phases into which the crystal would decompose, in its place", "solid CaS from the Materials Project", "solid CaSe from the Materials Project"]}}, "ground_state": {"method": "r²SCAN", "program": "our DFT code", "energy_above_hull_meV_per_atom": 6, "magnetic_order": "none"}, "notes_on_the_results": {"notes": ["Aligned by the mean electrostatic potential, HSE06's valence-band top lies 0.36 eV below r²SCAN's, and its conduction-band bottom 0.21 eV above r²SCAN's, whose gap is 2.66 eV with the supercell's settings. Unless it is said below, a deep level stays put while those edges move, so its depth changes by that edge's shift.", "The defect is neutral at every Fermi level, with no level in the gap.", "At a charge of 0, it has 6 Ca at 2.87 Å, where Se had 6 Ca at 2.92 Å.", "These energies put the crystal 6 meV per atom above its competing phases of other formulas, which is within the functional's error, so it is taken as level with them, which narrows the chemical potentials' range or fixes them.", "With the Fermi level at the valence-band top, the formation energy is 1.35 eV at a charge of +2. By these runs that charge is never stable, and in a larger cell the defect may not keep it.", "When neutral it costs about nothing, so it mixes freely with the host."], "on_the_method": {"known_error": "This sort of defect wasn't checked systematically, but donors' levels deeper than 0.1 eV were 0.4 eV from measured ones on average, and anion vacancies' 0.6 eV; formation energies were 0.5 eV off for Schottky and Frenkel pairs, nearly all in halides, and a like calculation of neutral oxygen vacancies was 0.8 eV off."}}, "run_times": {"this_property": ["Our DFT code, r²SCAN single point (10 atoms, 48 k-points): 5 s on 4 vCPUs (AMD EPYC).", "Our DFT code, HSE06 single point with band energies (10 atoms, 54 k-points, bands at 2 k-points): 95 s on 16 vCPUs (AMD EPYC).", "Our DFT code, r²SCAN single point with band energies (10 atoms, 108 k-points, bands at 4 k-points): 15 s on 4 vCPUs (AMD EPYC).", "Our DFT code, r²SCAN DFPT Γ-point phonons, permittivity and Born charges with their ground state (10 atoms, 48 k-points, further k-points of its own for the field's response): 38 s on 16 vCPUs (AMD EPYC).", "pydefect, finite-size charge corrections, 20 runs: 2 to 3 s each on 4 vCPUs (Intel Xeon), summing to 44 s.", "Its runs, timed or not, include those on the perfect crystal, and any on an element, but not those behind its hull of competing phases."]}}